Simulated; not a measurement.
{"formula": "Tl2CrBr4", "space_group": "I4/mmm", "property": "electric field gradients and quadrupole couplings", "method": {"name": "r²SCAN+U+rVV10 (U = 1 eV on Cr)", "program": "dft", "known_error": "In our tests on 74 crystals, none a known magnet or with a U, 83 quadrupole couplings lay typically 10% from the measured ones, but small ones can be far off, and in four salts with nearly degenerate d orbitals Fe's Mössbauer splittings were mostly 1.6 to 3 times too large."}, "notes": ["The gradients are for atoms at rest. Vzz is the tensor's principal value of largest size. A coupling is the size of eQVzz/h, for the isotope's tabulated quadrupole moment Q (Stone, IAEA, INDC(NDS)-0833, 2021). A site's number counts its element's sites in the structure's order.", "Spin–orbit coupling is left out, which can move the gradients at and beside Tl. In our tests it moved some heavy elements' by next to nothing, and Bi's in Bi₂Se₃ by over half.", "We haven't compared a gradient at Tl with measurement, so the known error doesn't cover it.", "The gradients are those of the magnetic state, whose order, uneven filling of the orbitals or slight distortion can give a site a gradient or an asymmetry that the structure's symmetry forbids. Where it makes a site's atoms differ, the largest is given. An NQR line leaves out the hyperfine field of that order, which would split it.", "The remaining notes are on the crystal's structure and ground state.", "r²SCAN+U+rVV10 can choose the wrong magnetic order, or give one to a crystal that really has none."], "caution": "Some of these results are doubtful; see the notes after them.", "structure": {"cell": {"a": 5.227, "c": 16.082}, "sites": [["Tl", "4e", 0, 0, 0.3621], ["Cr", "2a", 0, 0, 0], ["Br", "4c", 0, 0.5, 0], ["Br", "4e", 0, 0, 0.1608]], "relaxed_in": "r²SCAN+U+rVV10 (U = 1 eV on Cr)", "starting_structure": "a calculated one from the Alexandria database"}, "values": {"sites": {"Tl": {"Vzz_1e21_V_per_m2": -5.05, "asymmetry": 0.0}, "Cr": {"Vzz_1e21_V_per_m2": 3.19, "asymmetry": 0.0, "isotope": "53Cr", "quadrupole_coupling_size_MHz": 11.6, "highest_NQR_line_MHz": 5.79}, "Br1": {"Vzz_1e21_V_per_m2": 19.1, "asymmetry": 0.31, "Vzz_axis": "at right angles to c (towards a neighbouring Cr)", "isotope": "79Br", "quadrupole_coupling_size_MHz": 143, "highest_NQR_line_MHz": 72.6}, "Br2": {"Vzz_1e21_V_per_m2": 16.8, "asymmetry": 0.0, "Vzz_axis": "along c (towards a neighbouring Cr)", "isotope": "79Br", "quadrupole_coupling_size_MHz": 126, "highest_NQR_line_MHz": 62.8}}}, "ground_state": {"method": "r²SCAN+U+rVV10", "program": "dft", "energy_above_hull_meV_per_atom": 36, "magnetic_order": "ferromagnetic", "kind_of_order_is_decided_in_this_method": false}, "notes_on_the_results": {"notes": ["By Löwdin's projections, Br1's p orbital along the axis of Vzz holds 1.73 electrons, and the two across it 1.84 each on average; Br2's p orbital along the axis of Vzz holds 1.72 electrons, and the two across it 1.87 each on average. These counts move charge from anions to cations, so they compare only between sites with like neighbours, and to about 0.03 electron. In our tests an imbalance of under 0.2 electron followed the gradient poorly.", "At Tl and Cr, a coarser mesh of k-points may change the gradient by up to a quarter, or by 0.04 × 10²¹ V/m² where it is small.", "The remaining notes are on the crystal's structure and ground state.", "The magnetic order is undecided, since the lowest states are too close to rank with confidence.", "The Cr ions lie on a symmetry axis and, by a rough count from the net moment, may have their d level partly filled, and no run started from a Jahn–Teller distortion that alternates from ion to ion. So r²SCAN+U+rVV10 could have missed a gap that needs such a distortion, or an order of the orbitals or charges.", "The electrons with a U may settle in several states, and this is the lowest that a search found in this cell.", "The crystal comes out as a metal with its U, which suits insulators: a U favours moments, and an order of charges or orbitals that would open a gap can be missed."]}, "run_times": {"this_property": ["r²SCAN+U+rVV10 single point with electric field gradients, 2 runs (7 atoms, spin-polarised): 40 s (864 k-points) and 50 s (1,944 k-points) on 16 vCPUs (Intel Xeon).", "r²SCAN+U+rVV10 single point (7 atoms, 392 k-points, spin-polarised): 17 s on 16 vCPUs (Intel Xeon).", "Together these used 29 vCPU-minutes."]}}